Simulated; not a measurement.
{"formula": "Cs2LiGaBi2", "space_group": "Ibam", "property": "orbital make-up of the electronic states", "method": {"name": "r²SCAN+rVV10, with Löwdin's projections of the states", "program": "our DFT code", "known_error": "In our tests on 61 crystals, our DFT code and VASP agreed within 0.05 eV on a centre and 1 point on a share nine times in ten, but another choice of orbitals often changes a share by 10 to 60% of itself, and typically moves a centre by 0.1 eV, or by 0.3 for an early metal's d and 0.7 for a metal's p."}, "notes": ["Our DFT code projects the states on free atoms' orbitals, made orthogonal by Löwdin's method, and our own script averages over energy, so counts and shares are approximate.", "A shell's centre is the mean energy of the middle 80% of its filled states, over all its element's atoms, and its marks are the means around their 10% and 90% points. Its count includes its share of the bonds, so a formally empty shell has one too.", "Energies are from the valence-band top, and states are counted down to −17 eV. A shell may have gaps between its marks, so its centre is a mean and needn't be a level. Weight in a distant band can pull a mark far out, and the centre too.", "The shares of the highest filled and the lowest empty state are means over any states that are degenerate with them. Those within 0.3 eV can differ, since a flatter band nearby can outweigh that state.", "The rest of the states lies in shells that aren't named, such as most elements' outer s, or in no orbital, as between the atoms. At the lowest empty state it is so large that the named shells are a poor description. Most metals' empty p shells aren't projected on, so their neighbours' counts and shares take in part of that weight.", "The empty d shell of Cs isn't projected on, so the other atoms' shares take in part of that weight.", "These states are calculated without spin–orbit coupling, which would split Bi 6p and Cs 5p, and could mix or swap the make-up of the band edges.", "The remaining notes are on the crystal's structure and ground state.", "Without spin–orbit coupling, the gap in r²SCAN+rVV10 of a compound of Pb, Bi or Po can be far wider than the real one, as it is in PbTe and Bi₂Te₃.", "With spin–orbit coupling a gap in r²SCAN+rVV10 is usually too narrow, so it needn't be nearer the real one than the gap without."], "values": {"filled_shells": {"Cs 5p": {"electrons_per_atom": 5.9, "centre_eV": -9.79, "lower_mark_eV": -10.3, "upper_mark_eV": -9.5}, "Ga 4s": {"electrons_per_atom": 1.2, "centre_eV": -6.0, "lower_mark_eV": -10.8, "upper_mark_eV": -5.2}, "Ga 4p": {"electrons_per_atom": 1.9, "centre_eV": null, "lower_mark_eV": null, "upper_mark_eV": -1.3}, "Bi 6s": {"electrons_per_atom": 1.7, "centre_eV": -10.38, "lower_mark_eV": -11.3, "upper_mark_eV": -7.4}, "Bi 6p": {"electrons_per_atom": 4.1, "centre_eV": -1.56, "lower_mark_eV": -4.4, "upper_mark_eV": -0.4}}, "shares_within_0.3_eV_of_the_valence_band_top_percent": {"Bi 6p": 92, "Ga 4p": 1, "the rest": 7}, "shares_within_0.3_eV_of_the_conduction_band_bottom_percent": {"Bi 6p": 37, "Ga 4s": 29, "Ga 4p": 2, "Bi 6s": 1, "the rest": 31}, "shares_of_the_highest_filled_state_percent": {"Bi 6p": 95, "the rest": 5}, "shares_of_the_lowest_empty_state_percent": {"Bi 6p": 32, "Ga 4s": 25, "the rest": 43}}, "structure": {"cell": {"a": 7.124, "b": 17.186, "c": 7.106}, "sites": [["Cs", "8j", 0.2361, 0.1694, 0], ["Li", "4a", 0, 0, 0.25], ["Ga", "4b", 0.5, 0, 0.25], ["Bi", "8j", 0.226, 0.4129, 0]], "relaxed_in": "r²SCAN+rVV10", "starting_structure": "a calculated one from the Alexandria database"}, "ground_state": {"method": "r²SCAN+rVV10", "program": "our DFT code", "energy_above_hull_meV_per_atom": 0, "magnetic_order": "none"}, "notes_on_the_results": {"notes": ["Part of Ga 4p lies far down, among the s bands, which pull its lower mark down to −10.7 eV, and can pull its centre too, which comes out at −3.69 eV, so neither is given as a value.", "The highest energy at which Cs 5p holds most of the states is −9.35 eV, and the next band begins 3.55 eV above that.", "The remaining notes are on the crystal's structure and ground state.", "Spin–orbit coupling takes the ground state's density of states at the Fermi level from 0.00 to 0.02 per eV per atom."]}, "run_times": {"this_property": ["Our DFT code, r²SCAN+rVV10 single point with density of states (12 atoms, 5×5×5 k-mesh, 9×9×9 k-mesh for the density of states): 60 s on 16 vCPUs (Intel Xeon)."]}}